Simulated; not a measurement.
{"formula": "Cs2KNiBr6", "space_group": "P-3m1", "property": "magnetic ground state among collinear orders", "method": {"name": "r²SCAN+U+rVV10 (U = 2.4 eV on Ni)", "program": "dft", "known_error": "On oxides and halides with a U in our tests, it told rightly whether a magnet has a net moment or is an antiferromagnet in 158 of 184, missed measured ordered moments by 0.3 μB on average, and gave an order to 10 of 11 that really have none. Its competing phases and elements may have used any of our builds. Put on one zero, their energies agreed within 0.13 meV per atom in nine of ten, but about one magnetic run in fifty ended in another state."}, "notes": ["The moments are spins alone, and a site's is that within a sphere whose radius is about 0.4 of its atom's shortest bond.", "The polarisation is averaged over about 0.1 eV."], "caution": "Some of these results are doubtful; see the notes after them.", "values": {"magnetic_order": "ferromagnetic", "kind_of_order_is_decided_in_this_method": false, "net_moment_μB_per_formula_unit": 1.0, "magnetisation_T": 0.032, "site_moments_μB": {"Ni": 1.45, "Br": -0.06}, "spin_polarisation_at_fermi_level_percent": 100, "whole_band_gap_of_the_insulating_spin_eV": 2.42, "list_of_orders": [{"order": "parallel spins", "energy_meV_per_magnetic_atom": 0}, {"order": "spins opposed in none of the Ni–Ni pairs at 7.40 Å and all at 7.70 Å", "energy_meV_per_magnetic_atom": 0.1}, {"order": "spins opposed in 1/3 of the Ni–Ni pairs at 7.40 Å and all at 7.70 Å", "energy_meV_per_magnetic_atom": 25}, {"order": "spins opposed in 2/3 of the Ni–Ni pairs at 7.40 Å and none at 7.70 Å", "energy_meV_per_magnetic_atom": 75}]}, "structure": {"cell": {"a": 7.401, "c": 7.704}, "sites": [["Cs", "2d", "1/3", "2/3", 0.3118], ["K", "1a", 0, 0, 0], ["Ni", "1b", 0, 0, 0.5], ["Br", "6i", 0.1622, 0.8378, 0.6896]], "relaxed_in": "r²SCAN+U+rVV10 (U = 2.4 eV on Ni)", "starting_structure": "a calculated one from the Alexandria database"}, "ground_state": {"method": "r²SCAN+U+rVV10", "program": "dft", "energy_above_hull_meV_per_atom": 107}, "notes_on_the_results": {"notes": ["By their coarse meshes of k-points, the list's energies can be several meV off.", "The magnetic order is undecided, since the lowest states are too close to rank with confidence. One of them has opposed spins and no net moment, and the values are for another.", "This is the lowest state found from eight collinear starts. The list's distances and energies, per Ni, are from rougher runs with fewer k-points, on the structure relaxed from parallel spins. With the full k-points, and relaxed only where that promised a gain, the best other state lies within 0.1 meV per Ni of it. The list leaves out further states, from +75 up.", "The electrons with a U may settle in several states, and this is the lowest that a search found in this cell.", "It is a half-metal, with its gap in the minority spin.", "The crystal comes out as a metal with its U, which suits insulators: a U favours moments, and an order of charges or orbitals that would open a gap can be missed."]}}